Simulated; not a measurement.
{"formula": "La3Ni2B2N3", "space_group": "I4/mmm", "property": "electron–phonon coupling and superconductivity", "method": {"name": "Harmonic phonons and their coupling to the electrons by linear response in r²SCAN, without spin–orbit coupling, and then the isotropic Eliashberg equations, with an assumed μ* of 0.13, the conventional value (arXiv:cond-mat/9604124), which we take at the phonons' root mean square energy", "program": "dft", "known_error": "In our tests on 39 superconductors it gave 0.3 to 5.5 times the measured transition temperature, and typically 1.3 times, on 20 its λ was typically 1.5 times the value inferred from experiment, and a few metals that hardly superconduct, or don't, got transitions of up to 12 K."}, "notes": ["The mesh of phonons stands for a supercell 11 Å wide. The electrons' smearing of 0.4 eV, with which the phonons were calculated, can hide a weak charge-density wave. For the sums over the Fermi surface, the phonons and their coupling were interpolated onto a much denser mesh.", "Our own script gets the gap at 0 K, which is Δ and not 2Δ, from the isotropic transition by Mitrović's fit, the coherence length from that gap, and the penetration depth from λ and the plasma energy, as means over directions for a crystal without defects."], "structure": {"cell": {"a": 3.761, "c": 19.882}, "sites": [["La", "2a", 0, 0, 0], ["La", "4e", 0, 0, 0.3691], ["Ni", "4d", 0, 0.5, 0.25], ["B", "4e", 0, 0, 0.2006], ["N", "2b", 0, 0, 0.5], ["N", "4e", 0, 0, 0.1279]], "relaxed_in": "r²SCAN", "starting_structure": "a measured one from the Crystallography Open Database"}, "values": {"electron_phonon_coupling_lambda": 0.47, "lambda_by_the_element_that_moves": {"La": 0.13, "Ni": 0.13, "B": 0.09, "N": 0.13}, "three_lowest_branches_share_of_lambda_percent": 11, "most_strongly_coupled_share_of_the_zone_that_gives_half_of_lambda_percent": 43, "superconducting_temperature_K": 1.4, "superconducting_temperature_at_other_mu_star_K": {"0.10": 2.5, "0.16": 0.64}, "superconducting_temperature_anisotropic_K": 1.8, "superconducting_temperature_by_mcmillans_formula_K": 1.6, "superconducting_temperature_by_allen_and_dynes_formula_K": 1.7, "superconducting_gap_meV": 0.21, "gap_spread_percent": 69, "london_penetration_depth_nm": 57, "coherence_length_nm": 360, "sommerfeld_coefficient_with_phonon_enhancement_mJ_per_K2_per_mol_of_formula_units": 12, "states_of_both_spins_at_fermi_level_per_eV_per_atom": 0.35, "plasma_energy_eV": 4.2, "root_mean_square_fermi_speed_1e6_m_per_s": 0.53, "coupling_weighted_logarithmic_mean_phonon_energy_meV": 27, "coupling_weighted_root_mean_square_phonon_energy_meV": 37, "lambda_times_mean_square_phonon_energy_meV2": 650, "phonon_energy_below_which_half_of_lambda_lies_meV": 24, "highest_phonon_energy_meV": 130}, "measured": ["The measured superconducting critical temperature is 12 K, the lower end of 12–13 K (Cava et al., Nature, 1994).", "The measured Sommerfeld coefficient is about 26 mJ/K² per mole of formula units, with some nitrogen vacancies, from the low-temperature heat capacity, on a polycrystal (Ali, thesis, 2011).", "A measured coefficient includes the enhancement of the electrons' mass by phonons and by spin fluctuations.", "Measured: Sommerfeld coefficient 2.6 mJ/(K² mol of atoms) (roughly, with some nitrogen vacancies, from the low-temperature heat capacity, on a polycrystal).", "Measured: superconducting temperature 15 K (synthesized at high pressure).", "Measured: superconducting temperature 15 K.", "Measured: superconducting temperature 12 K (layered)."], "ground_state": {"method": "r²SCAN", "program": "dft", "energy_above_hull_meV_per_atom": 14, "magnetic_order": "none"}, "notes_on_the_results": {"notes": ["The anisotropic transition temperature is from equations that let the gap vary over the Fermi surface, and follow the density of states away from the Fermi level. At a quarter of that temperature, the middle 90% of the states at the Fermi level have gaps of 0.19 to 0.36 meV, a spread of 69% of their mean.", "With an eighth of the points on the mesh for the Fermi surface, λ comes out within 1%, and the transition within 0.1 K. The full mesh's density of states is within 3% of the converged one. The phonons' own mesh wasn't refined. The phonons were calculated directly at none of the wavevectors that would double the primitive cell, so an instability there could be missed."]}, "run_times": {"this_property": ["r²SCAN single point, 2 runs (10 atoms): 6 s (72 k-points) and 10 s (675 k-points) on 4 vCPUs (AMD EPYC).", "r²SCAN relaxation (10 atoms, 256 k-points, 5 steps): 16 s on 4 vCPUs (AMD EPYC).", "r²SCAN relaxation (10 atoms, 675 k-points, 6 steps): 13 s on 16 vCPUs (AMD EPYC).", "r²SCAN DFPT electron–phonon coupling with its ground state, Boltzmann resistivity and Eliashberg equations (10 atoms, 243 k-points, 9-point q-mesh, 4,608-point fine k- and q-mesh): 23 min on 60 vCPUs (Intel Xeon).", "Together these used 23 vCPU-hours."]}}